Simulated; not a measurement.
{"formula": "CeRh3", "space_group": "Pm-3m", "property": "relaxed structure and ground state", "method": {"name": "r²SCAN-L", "program": "VASP 6.6.1", "in_general": "The crystal is relaxed with density functional theory in VASP, a plane-wave PAW code, using r²SCAN-L, a meta-GGA functional that takes the density's Laplacian in place of the orbitals' kinetic energy, with spin. DFT starts from a learned potential's guess (PET-MAD or PET-OMat) where that lies near the starting structure, and from the starting structure too where the guess goes far. A few collinear magnetic orders are tried wherever a moment survives, and the relaxation keeps the starting symmetry unless such an order lowers it. All this is at 0 K, for perfectly ordered crystals, without zero-point energy, spin–orbit coupling, a Hubbard U or long-range dispersion forces. VASP gives the energies, forces and stresses, and our own optimiser moves the atoms and the cell, with the stress corrected for the finite cutoff. With moments it converges badly in VASP at these settings. In our tests on 16 small magnets a tenth of its runs failed, and only four crystals had a result after four or more hours on 16 CPUs. Four elements that it doesn't take here converged in it to energies that seem too low by over 0.1 eV per atom, and a compound could do the same.", "caveats": ["In our tests this functional took one or more elements, which it isn't run on, to energies that seem too low by over 0.1 eV per atom. A compound could do the same."]}, "values": {"volume_Å3_per_atom": 16.79, "density_g_per_cm3": 11.1, "formation_energy_eV_per_atom": -0.63, "band_gap_eV": 0.0, "magnetic_order": "none"}, "structure": {"cell": {"a": 4.065}, "sites": [["Ce", "1a", 0, 0, 0], ["Rh", "3c", 0, 0.5, 0.5]], "relaxed_in": "r²SCAN-L", "starting_structure": "a measured one from the Crystallography Open Database", "before_relaxation": {"space_group": "Pm-3m", "cell": {"a": 4.023}, "sites": [["Ce", "1a", 0, 0, 0], ["Rh", "3c", 0, 0.5, 0.5]]}}, "measured": ["Measured at an unlisted temperature: a = 4.023 Å (Harris et al., Journal of the Less-Common Metals 29, 299, 1972; COD 1524497). The relaxed volume is 3.2% larger."], "notes_on_the_results": {"notes": ["Relaxed CeRh₃: space group Pm-3m, 4 atoms in the primitive cell, 16.79 Å³ per atom, 11.10 g/cm³", "Neighbours: Ce has 12 Rh at 2.87 Å [cuboctahedron]. Rh has 4 Ce at 2.87 Å and 8 Rh at 2.87 Å [cuboctahedron].", "Formation energy: −0.630 eV per atom, from fcc Ce (space group Fm-3m) and fcc Rh (space group Fm-3m).", "Ce's 4f electrons are in the valence. Functionals often place such levels poorly, and we haven't tested r²SCAN-L on them.", "Magnetism: no moments. No lower state came from starting with parallel or opposed spins.", "Band gap (r²SCAN-L): none, so it is a metal. The density of states at the Fermi level, averaged over about 0.1 eV, is 0.90 per eV per atom."]}, "run_times": {"this_calculation": ["VASP, r²SCAN-L single point, 8 runs (light settings): from 59 s (4 atoms, 5×5×5 k-mesh, spin-polarised) to 13 min (8 atoms, 216 k-points, spin-polarised) on 4 vCPUs, summing to 46 min.", "The learned potential PET-OMat, finite-difference Hessian to precondition DFT's relaxation, 2 runs (4 atoms): 8 to 9 s each on 4 vCPUs (AMD EPYC).", "VASP, r²SCAN-L relaxation (4 atoms, 500 k-points, 3 steps): 3.9 min on 4 vCPUs (AMD EPYC).", "VASP, r²SCAN-L relaxation (4 atoms, 13×13×13 k-mesh, 3 steps): 4.0 min on 16 vCPUs (AMD EPYC).", "VASP, r²SCAN-L single point with band energies (4 atoms, 686 k-points, bands at 78 k-points): 3.9 min on 4 vCPUs (AMD EPYC).", "Together these used 4.6 vCPU-hours."]}}